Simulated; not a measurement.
{"material": "amorphous SiO₂/largely crystalline HfO₂ with an oxide layer of 75% Ga and 25% C", "family": "dipole layers between amorphous silica and largely crystalline hafnia", "design": {"dopant": "C", "codopant": "Ga", "share": 75}, "added_cations_1e14_per_cm2": {"C": 1.81, "Ga": 5.44}, "method": "Learned potentials made this structure. NEP89 quenched the two films, and PET-MAD relaxed them, and then, with every mass set to 25 u, melted the middle of the stack at 5000 K, held it at 3200 K for 4.5 ps, cooled it to 1400 K in 9 ps and then to 100 K, and relaxed it. r²SCAN at 500 eV (PAW, Γ point, dipole correction) then relaxed it for up to 12 steps, towards 0.12 eV/Å. Atoms tagged 0 stayed where the potentials put them, and those tagged 2 moved as one body. The undoped stacks' and crystalline oxides' values were calculated beforehand in the DFT code, with the same PAW files. A threshold shift is the vacuum step of a blank, which is the same stack with a layer of HfO₂, less this stack's. In trials with C alone, no chain of bonds joined the silica to the hafnia in 12 of 16 cells. The shift of such a cell is that of two separate faces with the oxide between them, and not of a bonded gate stack. About half of the carbon was free CO₂.", "check_against_measurements": "This method missed its check: for six elements, differences between mean shifts were 0.32 V off, where 0.25 was allowed and predicting no change gives 0.44. That supports a large change's direction, and not its size. The other quantities are unchecked. No measured shift was compared for C. No measured shift was compared for Ga.", "limits": "There is no silicon channel, gate metal or fixed charge, and the layer was put at the interface by hand. The potentials have no explicit long-range electrostatics. PET-MAD's energies favour large dipoles more than r²SCAN's do, so it probably exaggerates differences between layers. The slab's free faces can set its gap. The melt's height is fixed by an assumed volume for each oxide, which the added thickness mostly repeats.", "note": "This is one small glass. Its step scatters from glass to glass by 0.6 to 1.2 V, depending on the layer, so only the mean of many is a prediction. A state's shares are as the DFT code divides it among the atoms, and another division would give other shares.", "zero_of_the_shifts": "The blank only adds HfO₂ to HfO₂, which should shift nothing, yet its vacuum step lies 0.26 ± 0.05 V from that of the stack with no layer, for an unknown cause. So the zero of these shifts is unsure by about that much, and those from the blank were mostly more negative than the measured ones.", "threshold_shift_of_all_cells_V": {"mean": 0.051, "standard_error": 0.082, "cells": 126, "mean_from_the_stack_with_no_layer": 0.314}, "r2SCAN": {"vacuum_step_hafnia_less_silica_eV": -2.701, "slab_gap_eV": 3.493, "highest_filled_state_shares": {"O": 0.96, "Si": 0.03, "Hf": 0.01, "Ga": 0.0, "C": 0.0}, "lowest_empty_state_shares": {"O": 0.4, "Si": 0.0, "Hf": 0.6, "Ga": 0.0, "C": 0.0}, "threshold_shift_V": 1.079, "largest_force_left_eV_per_angstrom": 0.296, "dopants": {"C": {"effective_coordination_number": 2.49, "oxygen_bond_angstrom": 1.22, "share_of_its_oxygens_on_Si": 0.2, "share_of_its_oxygens_on_Hf": 0.4}, "Ga": {"effective_coordination_number": 4.19, "oxygen_bond_angstrom": 1.886, "share_of_its_oxygens_on_Si": 0.3, "share_of_its_oxygens_on_Hf": 0.65}}, "Si_O_Si_bridges": 44, "oxygens_on_one_Si": 8, "O_O_bonds": 0}, "structure_from_the_learned_potentials": {"cell_angstrom": [10.5, 10.5, 29.0], "elements": "O Si O Si O O O Si Si Si Si O O O O O O O Si O O O O O O O O Si Si O O O Si Si Si Si O O O O O Si O Si Si O O Si O O O Si Si Si O O Si O O O O O O O O O O Si Si O O Si O O O O Hf O Hf O Hf O O O O O O O Hf O O O O Hf O Hf Hf Hf Hf Hf O O O O O O O O Hf Hf O O O O O O O O Hf Hf O O Hf O Hf O O Hf O Hf O Hf O O Hf O Hf O Hf Hf O Hf O O O Ga O O O O O O O O C Ga C Ga O O Ga O Ga Ga O", "tags": "111000110111011110001100110111010010110011110001111000000001000001000001122112111111121221121221221122221211112111222112122222222112112122121122111111111111111111111", "positions_angstrom": [[7.606, 5.958, 13.08], [2.921, 1.686, 12.272], [6.352, 2.367, 10.061], [8.991, 2.382, 6.453], [5.299, 9.043, 7.353], [9.316, 6.219, 5.367], [0.56, 5.064, 11.818], [8.937, 1.44, 11.812], [4.609, 7.704, 7.936], [0.772, 5.434, 10.251], [6.075, 2.428, 11.684], [1.844, 9.568, 9.665], [9.418, 9.768, 7.715], [0.202, 4.031, 14.238], [7.482, 5.347, 10.239], [1.472, 6.913, 10.108], [4.112, 5.277, 9.826], [3.86, 3.095, 8.241], [1.38, 1.75, 6.812], [6.755, 5.609, 5.36], [2.063, 3.027, 12.65], [4.561, 7.782, 9.534], [10.026, 8.776, 5.366], [5.055, 3.831, 6.101], [6.212, 3.987, 12.123], [8.698, 1.229, 10.181], [8.08, 2.36, 7.807], [4.346, 6.665, 10.693], [7.915, 5.942, 14.665], [1.257, 8.675, 12.159], [10.437, 7.407, 7.565], [7.364, 1.637, 12.356], [5.292, 5.45, 6.034], [2.692, 6.386, 6.384], [2.466, 0.534, 9.393], [8.342, 5.941, 8.993], [5.704, 6.556, 11.549], [9.856, 5.535, 9.505], [0.071, 2.704, 6.726], [8.96, 0.892, 5.749], [1.769, 4.285, 9.657], [0.556, 3.69, 12.697], [2.107, 6.126, 14.326], [1.114, 8.44, 10.561], [9.948, 10.167, 6.217], [8.339, 5.241, 7.552], [8.464, 3.611, 5.534], [7.478, 1.573, 9.143], [9.858, 2.769, 12.063], [2.366, 0.515, 13.258], [4.586, 1.932, 12.216], [4.161, 2.634, 6.719], [5.199, 0.071, 7.868], [8.218, 5.172, 5.933], [0.951, 0.298, 6.214], [2.693, 2.35, 6.047], [10.4, 7.28, 5.934], [2.547, 5.174, 7.478], [3.906, 0.121, 8.846], [10.082, 8.644, 10.07], [8.208, 7.57, 8.834], [5.4, 6.366, 7.4], [3.919, 6.022, 5.35], [6.625, 0.3, 8.575], [1.715, 1.569, 8.376], [2.53, 1.35, 10.752], [4.995, 1.237, 6.741], [9.597, 8.398, 8.565], [3.162, 4.442, 8.805], [3.12, 7.67, 7.278], [1.366, 6.71, 5.533], [6.81, 5.432, 11.728], [2.91, 2.758, 19.718], [1.895, 9.769, 23.646], [1.896, 6.271, 23.65], [6.806, 3.115, 16.309], [3.902, 4.554, 19.538], [1.893, 2.768, 23.646], [6.701, 9.754, 18.339], [10.461, 6.296, 19.624], [4.054, 1.038, 19.533], [2.729, 0.97, 17.934], [0.229, 1.026, 18.007], [2.877, 6.32, 19.826], [0.588, 6.523, 16.649], [4.3, 4.521, 21.636], [4.083, 3.634, 15.083], [9.55, 4.526, 21.635], [3.046, 8.02, 23.221], [5.431, 9.654, 19.932], [0.244, 9.785, 19.998], [9.553, 8.019, 21.637], [2.413, 8.051, 18.074], [3.042, 1.019, 23.218], [6.821, 1.022, 21.833], [2.727, 7.76, 13.609], [0.46, 9.769, 22.116], [5.711, 6.27, 22.12], [3.955, 8.022, 19.502], [9.414, 8.172, 19.449], [9.546, 1.025, 21.634], [1.575, 4.521, 21.832], [9.586, 9.773, 23.584], [9.584, 2.773, 23.586], [5.241, 4.469, 17.998], [9.588, 6.271, 23.592], [8.013, 0.918, 17.746], [9.355, 6.67, 14.897], [1.512, 9.874, 18.364], [9.478, 4.364, 19.408], [6.825, 4.522, 21.83], [7.782, 4.854, 18.452], [0.25, 2.731, 19.999], [4.384, 8.186, 14.604], [4.296, 1.02, 21.636], [7.147, 6.27, 23.649], [4.337, 9.772, 23.594], [5.547, 1.045, 18.171], [6.631, 2.817, 18.358], [8.292, 1.021, 23.218], [2.929, 9.798, 19.844], [4.337, 6.268, 23.589], [8.296, 8.02, 23.22], [1.58, 8.02, 21.83], [3.042, 4.518, 23.22], [7.144, 2.773, 23.647], [6.827, 8.019, 21.832], [5.707, 2.772, 22.12], [7.146, 9.769, 23.647], [9.354, 1.027, 19.461], [9.484, 9.797, 15.263], [5.708, 9.77, 22.121], [8.182, 2.683, 19.653], [8.198, 9.852, 19.738], [0.457, 2.771, 22.117], [6.796, 6.575, 15.753], [8.294, 4.521, 23.22], [1.571, 1.02, 21.829], [1.464, 2.724, 18.228], [0.459, 6.272, 22.12], [5.416, 2.824, 20.004], [6.403, 6.203, 18.038], [4.302, 8.026, 21.639], [4.334, 2.77, 23.588], [7.731, 7.723, 18.475], [8.256, 0.368, 15.936], [5.464, 6.352, 19.857], [3.34, 7.128, 11.833], [2.382, 4.62, 18.081], [6.754, 9.67, 16.228], [8.37, 2.099, 15.099], [9.718, 0.232, 12.523], [1.22, 8.817, 14.699], [2.12, 2.798, 15.978], [7.754, 3.147, 15.475], [0.542, 5.587, 15.05], [3.106, 3.225, 15.512], [5.693, 8.232, 15.749], [10.311, 8.738, 17.742], [8.107, 4.299, 14.973], [0.703, 10.09, 13.361], [10.362, 3.885, 17.775], [1.56, 6.32, 18.238], [10.326, 8.239, 15.864], [5.254, 8.032, 17.698]]}, "structure_after_r2SCAN": {"cell_angstrom": [10.5, 10.5, 29.0], "elements": "O Si O Si O O O Si Si Si Si O O O O O O O Si O O O O O O O O Si Si O O O Si Si Si Si O O O O O Si O Si Si O O Si O O O Si Si Si O O Si O O O O O O O O O O Si Si O O Si O O O O Hf O Hf O Hf O O O O O O O Hf O O O O Hf O Hf Hf Hf Hf Hf O O O O O O O O Hf Hf O O O O O O O O Hf Hf O O Hf O Hf O O Hf O Hf O Hf O O Hf O Hf O Hf Hf O Hf O O O Ga O O O O O O O O C Ga C Ga O O Ga O Ga Ga O", "tags": "111000110111011110001100110111010010110011110001111000000001000001000001122112111111121221121221221122221211112111222112122222222112112122121122111111111111111111111", "positions_angstrom": [[7.895, 6.046, 12.692], [3.054, 1.743, 12.218], [6.389, 2.37, 10.052], [8.991, 2.382, 6.453], [5.299, 9.043, 7.353], [9.316, 6.219, 5.367], [0.677, 5.173, 11.837], [9.086, 1.525, 11.666], [4.609, 7.704, 7.936], [0.784, 5.493, 10.244], [6.195, 2.429, 11.673], [1.844, 9.647, 9.779], [9.418, 9.768, 7.715], [0.439, 3.961, 14.162], [7.339, 5.301, 10.069], [1.444, 6.974, 10.044], [4.143, 5.247, 9.811], [3.86, 3.095, 8.241], [1.38, 1.75, 6.812], [6.755, 5.609, 5.36], [2.249, 3.132, 12.528], [4.612, 7.766, 9.535], [10.026, 8.776, 5.366], [5.055, 3.831, 6.101], [6.366, 3.98, 12.139], [8.76, 1.275, 10.078], [8.08, 2.36, 7.807], [4.365, 6.63, 10.661], [8.244, 6.044, 14.245], [1.255, 8.646, 12.202], [10.437, 7.407, 7.565], [7.523, 1.663, 12.293], [5.292, 5.45, 6.034], [2.692, 6.386, 6.384], [2.489, 0.573, 9.399], [8.342, 5.941, 8.993], [5.674, 6.49, 11.594], [9.809, 5.541, 9.608], [0.071, 2.704, 6.726], [8.96, 0.892, 5.749], [1.758, 4.328, 9.65], [0.719, 3.727, 12.588], [2.354, 6.145, 14.372], [1.094, 8.475, 10.582], [9.948, 10.167, 6.217], [8.339, 5.241, 7.552], [8.464, 3.611, 5.534], [7.487, 1.575, 9.108], [9.999, 2.875, 11.896], [2.446, 0.597, 13.186], [4.724, 1.938, 12.248], [4.161, 2.634, 6.719], [5.199, 0.071, 7.868], [8.218, 5.172, 5.933], [0.951, 0.298, 6.214], [2.693, 2.35, 6.047], [10.4, 7.28, 5.934], [2.547, 5.174, 7.478], [3.906, 0.121, 8.846], [10.072, 8.677, 10.071], [8.208, 7.57, 8.834], [5.4, 6.366, 7.4], [3.919, 6.022, 5.35], [6.625, 0.3, 8.575], [1.715, 1.569, 8.376], [2.685, 1.46, 10.694], [4.995, 1.237, 6.741], [9.597, 8.398, 8.565], [3.162, 4.442, 8.805], [3.12, 7.67, 7.278], [1.366, 6.71, 5.533], [6.844, 5.417, 11.597], [3.343, 2.894, 19.056], [2.311, 9.928, 23.001], [2.312, 6.43, 23.006], [7.053, 3.054, 15.659], [4.321, 4.707, 18.919], [2.309, 2.927, 23.002], [7.134, 9.891, 17.751], [10.882, 6.436, 19.151], [4.462, 1.171, 18.877], [3.167, 1.118, 17.254], [0.673, 1.191, 17.331], [3.29, 6.478, 19.274], [0.664, 6.601, 16.448], [4.716, 4.68, 20.992], [4.651, 4.357, 14.41], [9.965, 4.686, 20.991], [3.462, 8.179, 22.577], [5.836, 9.806, 19.32], [0.692, 9.955, 19.35], [9.969, 8.178, 20.992], [2.796, 8.151, 17.47], [3.458, 1.178, 22.574], [7.236, 1.181, 21.188], [2.862, 7.774, 13.517], [0.876, 9.928, 21.472], [6.126, 6.43, 21.476], [4.358, 8.179, 18.885], [9.811, 8.33, 18.876], [9.962, 1.184, 20.989], [1.991, 4.68, 21.187], [10.002, 9.932, 22.94], [10.0, 2.932, 22.942], [5.647, 4.626, 17.373], [10.004, 6.43, 22.948], [8.465, 0.989, 17.12], [9.678, 6.747, 14.508], [1.933, 10.012, 17.619], [9.914, 4.501, 18.734], [7.24, 4.681, 21.186], [8.201, 4.978, 17.779], [0.69, 2.892, 19.33], [4.636, 8.298, 14.185], [4.712, 1.179, 20.992], [7.563, 6.429, 23.005], [4.753, 9.931, 22.95], [5.994, 1.179, 17.577], [7.037, 2.98, 17.741], [8.707, 1.18, 22.574], [3.332, 9.955, 19.142], [4.753, 6.427, 22.945], [8.712, 8.179, 22.576], [1.996, 8.179, 21.186], [3.458, 4.677, 22.576], [7.56, 2.932, 23.003], [7.243, 8.178, 21.188], [6.122, 2.931, 21.476], [7.562, 9.928, 23.002], [9.807, 1.157, 18.795], [9.838, 9.827, 14.681], [6.124, 9.929, 21.477], [8.629, 2.823, 18.976], [8.61, 10.01, 19.164], [0.873, 2.93, 21.473], [7.112, 6.72, 15.276], [8.71, 4.68, 22.575], [1.987, 1.179, 21.185], [1.928, 2.865, 17.546], [0.875, 6.431, 21.476], [5.837, 2.992, 19.369], [6.818, 6.349, 17.436], [4.718, 8.185, 20.995], [4.75, 2.929, 22.944], [8.133, 7.846, 17.928], [8.621, 0.476, 15.298], [5.863, 6.488, 19.248], [3.29, 7.074, 11.732], [2.767, 4.804, 17.527], [7.164, 9.778, 15.634], [8.839, 2.249, 14.618], [9.926, 0.341, 12.302], [1.649, 8.964, 14.744], [2.923, 3.158, 15.401], [8.094, 3.222, 14.956], [0.773, 5.494, 14.981], [3.777, 3.79, 14.896], [6.033, 8.395, 15.199], [10.61, 8.985, 17.194], [8.421, 4.431, 14.619], [0.806, 10.167, 13.312], [10.795, 4.012, 17.091], [1.949, 6.476, 17.778], [10.6, 8.235, 15.469], [5.651, 8.199, 17.142]]}, "run_times": ["melt and quench of 2 cells with the learned potential PET-MAD, 64 runs (165 atoms): 2,053 to 5,381 s each on 4 vCPUs (AMD EPYC, Intel Xeon).", "r²SCAN relaxation, 126 runs (165 atoms): 139 to 1,157 s each on 16 vCPUs (AMD EPYC, Intel Xeon).", "HSE06 single point, 4 runs (165 atoms): 400 to 751 s each on 16 vCPUs (AMD EPYC, Intel Xeon)."]}